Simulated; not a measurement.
{"formula": "Ti5Co6Pd", "space_group": "Cmmm", "property": "magnetic ground state among collinear orders", "method": {"name": "r²SCAN", "program": "dft", "known_error": "On metals of V to Ni other than oxides and halides in our tests, it told rightly whether a magnet has a net moment or is an antiferromagnet in 82 of 96, made strong magnets' net moments 14% too large on average, and gave moments to 13 of 22 that have no magnetic order. Its competing phases and elements may have used any of our builds. Put on one zero, their energies agreed within 0.13 meV per atom in nine of ten, but about one magnetic run in fifty ended in another state."}, "notes": ["The moments are spins alone, and a site's is that within a sphere whose radius is about 0.4 of its atom's shortest bond.", "A label such as Co1 counts that element's sites, in the structure's order.", "r²SCAN puts the magnetic metals Cr, Fe and Co too low in energy beside many of their compounds, so one that has been made can seem unstable, most of all where that element is among its competing phases.", "Plain r²SCAN's moments in the antiferromagnetic metals that we tested were about right where the measured ones are large, but 1 to 2 μB too high where those are about 2 μB or less. Plain r²SCAN also gives moments, small or large, to many metals that have no magnetic order."], "caution": "Some of these results are doubtful; see the notes after them.", "values": {"magnetic_order": "antiferromagnetic", "kind_of_order_is_decided_in_this_method": true, "net_moment_μB_per_formula_unit": 0.0, "site_moments_μB": {"Co1": [1.34, -1.34], "Co2": [1.35, -1.35]}, "list_of_orders": [{"order": "the ground state's order (spins opposed in all of the Co1–Co1 pairs at 2.73 Å, none of the Co2–Co2 pairs at 2.84 Å and all at 3.04 Å)", "energy_meV_per_magnetic_atom": -1.2}, {"order": "spins opposed in none of the Co1–Co1 pairs at 2.73 Å, none of the Co2–Co2 pairs at 2.84 Å and all at 3.04 Å", "energy_meV_per_magnetic_atom": -0.5}, {"order": "parallel spins (0.5 μB on Ti)", "energy_meV_per_magnetic_atom": 0}, {"order": "spins opposed in all of the Co1–Ti3 pairs at 2.58 Å, all of the Co2–Ti3 pairs at 2.61 Å, all of the Co1–Co1 pairs at 2.73 Å, none of the Co2–Co2 pairs at 2.84 Å and none at 3.04 Å (0.4 μB on Ti)", "energy_meV_per_magnetic_atom": 12.8}]}, "structure": {"cell": {"a": 4.222, "b": 12.654, "c": 5.893}, "sites": [["Ti", "2a", 0, 0, 0], ["Ti", "4i", 0, 0.3325, 0], ["Ti", "4j", 0, 0.3419, 0.5], ["Co", "4l", 0, 0.5, 0.2305], ["Co", "8n", 0, 0.1724, 0.2476], ["Pd", "2d", 0, 0, 0.5]], "relaxed_in": "r²SCAN", "starting_structure": "a calculated one from the Alexandria database"}, "ground_state": {"method": "r²SCAN", "program": "dft", "energy_above_hull_meV_per_atom": 54}, "notes_on_the_results": {"notes": ["By their coarse meshes of k-points, the list's energies can be several meV off.", "Spins are opposed in all of the Co1–Co1 pairs at 2.72 Å and in none of the Co2–Co2 pairs at 2.88 Å. The spins form alternating (001) layers, 2.8 to 3.1 Å apart.", "This is the lowest state found from 66 collinear starts. The list's distances and energies, per Co, are from rougher runs with fewer k-points, on the structure relaxed from parallel spins. With the two compared states relaxed and with the full k-points, this state lies 8.1 meV per Co below parallel spins. The list leaves out further states, from +10.2 up."]}}